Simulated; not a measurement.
{"formula": "Hg2ZnS3", "space_group": "Cmc2_1", "property": "point defect", "of": {"defect": "Li on Hg's site"}, "method": {"name": "HSE06 supercell at one k-point, with the atoms held where r²SCAN left them after a search in PBEsol, and corrected for its size", "program": "VASP 6.6.1, with our DFT code for the band gap and the permittivities, and pydefect 0.10.1 for the correction", "known_error": "Only two deep acceptors' levels were checked, which were 0.06 and 0.13 eV deeper than measured."}, "notes": ["Charges from +3 to −1 were calculated, in a supercell of 48 atoms whose images lie 9.7 Å apart. There, at one mean-value k-point, away from Γ, VASP relaxed 15 defect structures with PBEsol, and then, with r²SCAN, the best at each charge that the defect held. A relaxation stops, often at its first step in the second functional, once it is predicted to gain under 4 meV more in the first or 8 meV in the second, and that gain is counted. One that runs out of steps may have up to 50 meV left. The size correction (after Kumagai and Oba) uses a static permittivity of 15.1 to 16.4 by axis.", "This Li has no valence electron left to give once the defect's charge is −1, so at +1 the further holes are on the host's atoms. Only the nearest neighbours are listed, so longer bonds may be left out."], "caution": "Some of these results are doubtful; see the notes after them.", "structure": {"cell": {"a": 12.163, "b": 7.035, "c": 6.626}, "sites": [["Hg", "8b", 0.1621, 0.1712, 0], ["Zn", "4a", 0, 0.3397, 0.4985], ["S", "4a", 0, 0.3579, 0.8524], ["S", "8b", 0.1558, 0.1774, 0.3876]], "relaxed_in": "r²SCAN", "starting_structure": "a calculated one from the Alexandria database"}, "values": {"host_band_gap_eV": 1.26, "stable_charges": [1, -1], "further_charges_may_be_stable": true, "transition_levels": [{"charges": "+1/-1", "above_valence_band_eV": 0.1, "below_conduction_band_eV": 1.16}]}, "ground_state": {"method": "r²SCAN", "program": "our DFT code", "energy_above_hull_meV_per_atom": 27, "magnetic_order": "none"}, "notes_on_the_results": {"notes": ["VASP then ran HSE06 on four of the defect's structures and on the perfect cell, with the atoms held. Those are the states that were stable in r²SCAN or might become so, and the hybrid hasn't tested any other charge. The valence-band top is the perfect cell's highest level, moved by r²SCAN's step from its k-point to the true top, and the gap of 1.3 eV is HSE06's by our DFT code. These values leave out spin–orbit coupling, which narrows the ground state's gap by 0.02 eV.", "As the Fermi level rises through the gap, the defect's charge goes from +1 to −1. (+1/−1) lies 0.10 eV above the valence-band top and 1.16 eV below the conduction-band bottom. It takes more than one electron at once, but there the charge 0 lies 0.06 eV higher by a hydrogen-like estimate, so near that a negative U isn't shown.", "Counting from the valence-band top, the study from r²SCAN's energies, in the same gap, has (0/−1) shallow, about 0.035 eV from the valence-band top by a hydrogen-like model.", "At a charge of −1, it has 4 S at 2.47 Å, where Hg had 4 S at 2.57 Å. At a charge of +1, it has 4 S at 2.32 to 2.42 Å, where Hg had 4 S at 2.57 Å, and lies 0.6 Å off the site, and 2 S atoms have moved 1.0 to 1.1 Å towards the defect's site, and two S have formed a bond of 2.10 Å.", "In HSE06 some of the charge is in a band at a charge of 0, so that state is left out.", "At a charge of +2, HSE06 leaves a force of 0.8 eV/Å, net of any in the perfect cell, on an atom of a localised state that misses being stable by 0.19 eV, so that state might gain up to some tenths of an eV by relaxing.", "A charge of 0 came out stable in r²SCAN, and here its energy is only an estimate, so the level that skips it may be false.", "The level (+1/−1) lies so near the valence-band top that the charge +1 may not be stable.", "The remaining notes are on the crystal's structure and ground state.", "Without spin–orbit coupling, a narrow gap in r²SCAN of a compound of Sb, Te, Hg or Tl can be too wide as well as too narrow."]}, "run_times": {"this_property": ["Our DFT code, r²SCAN single point (12 atoms, 36 k-points): 11 s on 4 vCPUs (AMD EPYC).", "Our DFT code, HSE06 single point (12 atoms, 64 k-points): 1.7 min on 16 vCPUs (AMD EPYC).", "Our DFT code, r²SCAN single point with band energies (12 atoms, 64 k-points, bands at 4 k-points): 15 s on 4 vCPUs (AMD EPYC).", "Our DFT code, r²SCAN DFPT Γ-point phonons, permittivity and Born charges with their ground state (12 atoms, 126 k-points, further k-points of its own for the field's response): 1.8 min on 16 vCPUs (AMD EPYC).", "pydefect, finite-size charge corrections, 18 runs: 2 to 4 s each on 4 vCPUs, summing to 42 s.", "Its runs, timed or not, include those on the perfect crystal, and the semilocal search for the defect's structures."]}}